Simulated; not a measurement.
{"formula": "Pu3Si2", "space_group": "P2_1/c", "property": "surface energy and work function", "of": {"face": "(1 0 0)", "termination": "Si, with Pu at 0.13 Å beneath it as cut"}, "method": {"name": "r²SCAN on a slab", "program": "dft", "known_error": "In our r²SCAN tests on four faces of Fe and Ni, work functions were 0.25 to 1.0 eV too low, and Fe's mean surface energy matched measurement; other magnets' are untested."}, "notes": ["The slab was started in the crystal's magnetic order, and no other was tried at the face.", "Its f electrons can settle in other orbitals than the crystal's, which isn't checked directly. In our tests that moved a metal's surface energy by about 0.1 J/m², and made an oxide's far too high.", "The surface stress is rough: in our test on one face of a metal, it went from 0.8 to 1.9 N/m with the mesh and the thickness.", "The moments are sizes, for each element's outermost atoms, however deep those lie. Each is within a sphere whose radius is about 0.4 of its atom's shortest bond, so a change in that bond at the face changes the value by that alone.", "The cut breaks 19.0 Pu–Si (2.98 to 3.09 Å) and 14.2 Pu–Pu (3.52 to 3.73 Å) bonds per nm², for the two new faces together.", "The slab is bare and stoichiometric. A learned potential (PET-OMat) chose its cut and starting positions, from which r²SCAN relaxed it. A reconstruction may have been missed, and no other thickness was tried.", "The values leave out spin–orbit coupling.", "The remaining notes are on the crystal's structure and ground state.", "The crystal's structure is within 0.1 Å of space group P4/mnc.", "A partly filled 5f shell has several states in r²SCAN, and a calculation can end in one that is up to 0.1 eV per atom above the lowest, with another gap and another ranking of the magnetic orders. In our tests, r²SCAN's volumes for metals with moments on plutonium ran from 6% too small to 10% too large. An order of the 5f electrons can distort a crystal far more here than it really does: in our tests it strained a cubic one by 3.5%.", "The ground state's moments on plutonium are the spins alone, without the orbital moments that spin–orbit coupling brings. The real moments on plutonium, and their order, may be quite different, and in many such metals they vanish.", "DFT can miss strong correlation in the 5f bands of plutonium, so the real states at the Fermi level may be quite different.", "r²SCAN can give a metal moments that are too large, or that the real one lacks, and can choose the wrong order."], "caution": "The crystal's structure or ground state is in some doubt; see the notes after the results.", "structure": {"cell": {"a": 7.543, "b": 7.534, "c": 11.178, "beta": 132.25}, "sites": [["Pu", "4e", 0.1605, 0.191, 0.4979], ["Pu", "4e", 0.2826, 0.0019, 0.2829], ["Pu", "4e", 0.3114, 0.6621, 0.5018], ["Si", "4e", 0.137, 0.1125, 0.7496], ["Si", "4e", 0.3626, 0.6136, 0.2499]], "relaxed_in": "r²SCAN", "starting_structure": "a calculated one from the Materials Project", "slab": {"atoms": 40, "thickness_A": 11.2, "surface_cell": {"a": 7.53, "b": 11.18, "gamma": 90.0}}}, "values": {"surface_energy_J_per_m2": 1.13, "work_function_eV": 3.3, "tensile_surface_stress_averaged_over_directions_N_per_m": 0.7, "outer_atoms_move_out_from_slab_middle_A": {"Si": -0.11}, "moment_within_spheres_of_topmost_atoms_μB": {"Pu": 5.13}, "their_moment_within_spheres_in_the_crystal_μB": {"Pu": 4.94}}, "ground_state": {"method": "r²SCAN", "program": "dft", "energy_above_hull_meV_per_atom": 43, "magnetic_order": "ferromagnetic"}, "notes_on_the_results": {"notes": ["Another cut of this face gives 1.13 J/m².", "The remaining notes are on the crystal's structure and ground state.", "The crystal's relaxation began in space group P4/mbm with 10 atoms in the primitive cell, and didn't keep that symmetry.", "Spin–orbit coupling takes the ground state's density of states at the Fermi level from 1.07 to 1.34 per eV per atom. So large a change may come from a sharp peak, and is then unreliable."]}, "run_times": {"this_property": ["The learned potential PET-OMat, first guess at the structure, which DFT may not use (40 atoms): 10 s on 4 vCPUs (AMD EPYC).", "The learned potential PET-OMat, screening and relaxations of candidate slabs, 5 runs: from 44 s (at most 96 atoms, 1 face) to 2.4 min (at most 125 atoms, 5 faces) on 16 vCPUs (Intel Xeon), summing to 7.5 min.", "r²SCAN relaxation in a fixed cell, with its SCF unconverged (40 atoms, 20 k-points, spin-polarised, cell with vacuum, 3 steps): 69 min on 16 vCPUs (AMD EPYC).", "r²SCAN relaxation in a fixed cell, with its SCF unconverged, 4 runs (80 atoms, 15 k-points, spin-polarised, cell with vacuum): 60 min to 2.9 h each on 32 vCPUs, summing to 7.2 h.", "r²SCAN relaxation in a fixed cell, 2 runs (spin-polarised, cell with vacuum): 2.1 h (40 atoms, 20 k-points, 6 steps) and 5.1 h (80 atoms, 15 k-points, 4 steps) on 32 vCPUs.", "r²SCAN relaxation in a fixed cell (40 atoms, 20 k-points, spin-polarised, cell with vacuum, 4 steps): 34 min on 16 vCPUs (AMD EPYC).", "r²SCAN single point, 2 runs (40 atoms, 40 k-points, spin-polarised, cell with vacuum): 24 to 36 min each on 16 vCPUs (AMD EPYC).", "r²SCAN single point, 3 runs (spin-polarised): from 30 min (40 atoms, 240 k-points) to 6.3 h (80 atoms, 32 k-points, cell with vacuum) on 32 vCPUs, summing to 9.6 h.", "r²SCAN relaxation in a fixed cell, out of memory, 3 runs (80 atoms, 15 k-points, spin-polarised, cell with vacuum): 3 to 4 s each on 32 vCPUs, summing to 10 s.", "r²SCAN relaxation in a fixed cell, unfinished (80 atoms, 15 k-points, spin-polarised, cell with vacuum): 5.0 h on 32 vCPUs (Intel Xeon).", "r²SCAN single point, with its SCF unconverged, 2 runs (spin-polarised): 79 min (40 atoms, 288 k-points) and 1.7 h (80 atoms, 32 k-points, cell with vacuum) on 32 vCPUs.", "r²SCAN single point, out of memory, 2 runs (spin-polarised): 3 s (40 atoms, 288 k-points) and 7 s (80 atoms, 32 k-points, cell with vacuum) on 32 vCPUs (Intel Xeon).", "Together these used 1069 vCPU-hours.", "These runs were for 5 cuts of its faces together."]}}